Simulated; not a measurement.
{"material": "GeBi₂Te₄ on SnS", "family": "stacked monolayers of unlike semiconductors", "design": {"first": "SnS", "second": "GeBi2Te4"}, "what": "The band offsets of one monolayer on another. The barrier for an electron is the second sheet's conduction edge less the first's, and for a hole the first's valence edge less the second's. Where a sheet's two faces are of different elements, the one named last faces the other sheet. A polar sheet's free structure may be given either way up. No sheet's stability was tested. Structures are Cartesian, in Å.", "method": "The programs are VASP 6.6.1 (our patched build r9) and our DFT code, both without spin polarisation. Each free sheet is relaxed in r²SCAN+rVV10 in VASP, within its structure type, after a rough relaxation in PBEsol. Its band edges against the vacuum are from HSE06 in VASP, plus a shift by spin–orbit coupling. Its r²SCAN edges, which are given for comparison, are also VASP's, without the coupling. For SnS, the spin–orbit shift is from r²SCAN in VASP. For GeBi₂Te₄, the spin–orbit shift is the difference between HSE06's bands with and without the coupling, in our DFT code. That sheet's bands are then interpolated onto a finer k-mesh, with the help of r²SCAN's bands with the coupling, also from our DFT code. A slightly strained common cell gives the spacing, the binding and the dipole that joining makes, which is added to the offsets. The stack is relaxed in r²SCAN+rVV10 in VASP, with no dipole correction, and then in our DFT code, with a dipole correction, to forces of 0.03 eV/Å. Its binding and dipole are from single points in r²SCAN+rVV10 in our DFT code, with a dipole correction and without spin–orbit coupling. The common cell stands for a twisted or incommensurate stack, on which the spacing and binding depend. The sheets' mixing of states and screening of each other are left out, as are excitons, and an alloy is one ordered cell. The check against measurements used only VASP, with spin–orbit shifts from r²SCAN, so the steps in our DFT code are untested against measurement.", "check_against_measurements": {"summary": "No barrier for electrons was scored against a measurement in this family. Five between dichalcogenides of Mo, W or Pt were missed by 0.07 eV on average (Baranowski 2017, Li 2021, Catanzaro 2023, Zhao 2024, Zhang 2025). The one that was found for another sheet, from MoS₂ into BN, is converted from two measurements for holes that disagree (Xing 2020, Huberich 2026), and the calculation is 1.3 eV under their mean. The barrier for holes failed its check, mostly through doubtful measurements that it missed by up to 2.8 eV, as from WSe₂ into SnS₂ (Zribi 2019). It was 0.4 to 0.5 eV too small into BN from three dichalcogenides (Ulstrup 2019, Sushko 2020, Magorrian 2022), and 0.4 too large from MoSe₂ into PbI₂ (Xiao 2020). From WS₂ into GaS it is 0.97 eV, against 0.58 for stoichiometric GaS and 0.92 for a sulphur-poor film (Lu 2021). The least change below is a guess from those misses. No binding energy was checked.", "properties": {"barrier for electrons": {"bar": "unchecked", "least_change_taken_as_resolved": "0.6 eV"}}, "failed": {"barrier for holes": "an error in a change of 1.12 eV, against a bar of 0.35 and 1.07 for predicting no change, mostly through three doubtful measurements among nine"}}, "caution": "Some of these results are doubtful; see the notes after them.", "first": {"name": "SnS", "formula": "SnS", "structure_type": "puckered, like black phosphorus", "edges_against_the_facing_vacuum_eV": {"r2SCAN": {"valence": -4.925, "conduction": -3.03}, "HSE06": {"valence": -5.128, "conduction": -2.912}, "HSE06_with_spin_orbit_shift": {"valence": -5.123, "conduction": -2.997}}, "edges_in_this_cell's_zone": ["0.56 Å⁻¹ from Γ", "0.66 Å⁻¹ from Γ"], "gap_eV": 2.126, "least_direct_gap_eV": 2.324, "vacuum_rise_from_far_to_facing_side_eV": -0.0, "before_relaxing": {"symbols": ["Sn", "S", "Sn", "S"], "cell": [[4.026, 0.0, 0.0], [0.0, 4.4408, 0.0], [0.0, 0.0, 16.5864]], "positions": [[0.0, 0.177632, 9.5864], [2.013, 2.042768, 9.5864], [2.013, 2.398032, 7.0], [0.0, -0.177632, 7.0]]}, "relaxed": {"symbols": ["Sn", "S", "Sn", "S"], "cell": [[3.966142, 0.0, 0.0], [0.0, 4.347258, 0.0], [0.0, 0.0, 16.953471]], "positions": [[0.0, 0.215361, 9.953471], [1.983071, 1.958268, 9.53263], [1.983071, 2.38899, 7.0], [0.0, 4.131897, 7.420841]]}}, "second": {"name": "GeBi2Te4", "formula": "GeBi2Te4", "structure_type": "seven planes, like GeBi₂Te₄", "edges_against_the_facing_vacuum_eV": {"r2SCAN": {"valence": -5.325, "conduction": -4.1}, "HSE06": {"valence": -5.469, "conduction": -4.064}, "HSE06_with_spin_orbit_shift": {"valence": -5.32, "conduction": -4.788}}, "edges_in_this_cell's_zone": ["0.39 Å⁻¹ from Γ", "Γ"], "gap_eV": 0.532, "least_direct_gap_eV": 0.641, "vacuum_rise_from_far_to_facing_side_eV": -0.0, "before_relaxing": {"symbols": ["Ge", "Te", "Te", "Bi", "Bi", "Te", "Te"], "cell": [[4.359044, 0.0, 0.0], [-2.179522, 3.775043, 0.0], [0.0, 0.0, 25.003277]], "positions": [[0.0, -0.0, 12.501639], [0.0, 2.516695, 10.839221], [2.179522, 1.258348, 14.164056], [2.179522, 1.258348, 8.738239], [0.0, 2.516695, 16.265038], [0.0, -0.0, 7.0], [0.0, -0.0, 18.003277]]}, "relaxed": {"symbols": ["Ge", "Te", "Te", "Bi", "Bi", "Te", "Te"], "cell": [[4.322099, 0.0, 0.0], [-2.161049, 3.743047, 0.0], [0.0, 0.0, 25.002492]], "positions": [[0.0, 0.0, 12.501247], [0.0, 2.495365, 10.846058], [2.161049, 1.247682, 14.156435], [2.161049, 1.247682, 8.742916], [-0.0, 2.495365, 16.259577], [0.0, 0.0, 7.000001], [0.0, 0.0, 18.002493]]}}, "alignment": "type II, with electrons in GeBi₂Te₄ and holes in SnS, 0.41 eV apart", "barriers_from_first_into_second_eV": {"electron": -1.712, "hole": 0.118}, "stack": {"principal_strains": [[0.0176, -0.0088], [0.0091, -0.0167]], "spacing_A": 3.289, "rigid_binding_meV_per_A2": 18.38, "rise_of_second_sheet_by_the_dipole_eV": 0.079, "before_relaxing": {"symbols": ["Sn", "S", "Sn", "S", "Sn", "S", "Sn", "S", "Sn", "S", "Sn", "S", "Sn", "S", "Sn", "S", "Sn", "S", "Sn", "S", "Sn", "S", "Sn", "S", "Sn", "S", "Sn", "S", "Sn", "S", "Sn", "S", "Sn", "S", "Sn", "S", "Sn", "S", "Sn", "S", "Sn", "S", "Sn", "S", "Sn", "S", "Sn", "S", "Ge", "Te", "Te", "Bi", "Bi", "Te", "Te", "Ge", "Te", "Te", "Bi", "Bi", "Te", "Te", "Ge", "Te", "Te", "Bi", "Bi", "Te", "Te", "Ge", "Te", "Te", "Bi", "Bi", "Te", "Te", "Ge", "Te", "Te", "Bi", "Bi", "Te", "Te", "Ge", "Te", "Te", "Bi", "Bi", "Te", "Te", "Ge", "Te", "Te", "Bi", "Bi", "Te", "Te", "Ge", "Te", "Te", "Bi", "Bi", "Te", "Te", "Ge", "Te", "Te", "Bi", "Bi", "Te", "Te", "Ge", "Te", "Te", "Bi", "Bi", "Te", "Te", "Ge", "Te", "Te", "Bi", "Bi", "Te", "Te", "Ge", "Te", "Te", "Bi", "Bi", "Te", "Te", "Ge", "Te", "Te", "Bi", "Bi", "Te", "Te"], "cell": [[15.424915, 0.0, 0.0], [7.409772, 13.528608, 0.0], [0.0, 0.0, 31.924963]], "positions": [[5.796313, 8.003388, 9.953471], [8.324024, 7.216296, 9.53263], [8.701097, 7.439696, 7.0], [9.225021, 10.034756, 7.420841], [9.602094, 10.258156, 9.953471], [12.129805, 9.471064, 9.53263], [12.506878, 9.694464, 7.0], [13.030803, 12.289524, 7.420841], [13.407876, 12.512924, 9.953471], [15.935586, 11.725832, 9.53263], [16.312659, 11.949232, 7.0], [9.426812, 1.015684, 7.420841], [0.188537, 0.1117, 9.953471], [10.126019, 12.853216, 9.53263], [10.503092, 13.076616, 7.0], [3.617245, 2.143068, 7.420841], [3.994318, 2.366468, 9.953471], [6.522028, 1.579376, 9.53263], [6.899101, 1.802776, 7.0], [7.423026, 4.397836, 7.420841], [7.800099, 4.621236, 9.953471], [10.327809, 3.834144, 9.53263], [10.704882, 4.057544, 7.0], [11.228807, 6.652604, 7.420841], [11.60588, 6.876004, 9.953471], [14.133591, 6.088912, 9.53263], [14.510664, 6.312312, 7.0], [15.034588, 8.907372, 7.420841], [15.411661, 9.130772, 9.953471], [17.939372, 8.34368, 9.53263], [18.316445, 8.56708, 7.0], [18.84037, 11.16214, 7.420841], [19.217443, 11.38554, 9.953471], [6.320238, 10.598448, 9.53263], [6.697311, 10.821848, 7.0], [22.646151, 13.416908, 7.420841], [9.803885, 1.239084, 9.953471], [12.331595, 0.451992, 9.53263], [12.708668, 0.675392, 7.0], [13.232593, 3.270452, 7.420841], [13.609666, 3.493852, 9.953471], [16.137376, 2.70676, 9.53263], [16.514449, 2.93016, 7.0], [17.038374, 5.52522, 7.420841], [17.415447, 5.74862, 9.953471], [4.518242, 4.961528, 9.53263], [4.895315, 5.184928, 7.0], [5.41924, 7.779988, 7.420841], [19.015109, 12.657946, 19.423717], [17.274117, 10.923509, 21.078906], [16.626524, 13.351721, 17.768529], [16.626524, 13.351721, 23.182048], [17.274117, 10.923509, 15.665387], [19.015109, 12.657946, 24.924963], [19.015109, 12.657946, 13.922471], [17.921711, 8.495297, 19.423717], [16.180719, 6.76086, 21.078906], [15.533126, 9.189072, 17.768529], [15.533126, 9.189072, 23.182048], [16.180719, 6.76086, 15.665387], [17.921711, 8.495297, 24.924963], [17.921711, 8.495297, 13.922471], [16.828313, 4.332649, 19.423717], [15.087321, 2.598211, 21.078906], [14.439728, 5.026423, 17.768529], [14.439728, 5.026423, 23.182048], [15.087321, 2.598211, 15.665387], [16.828313, 4.332649, 24.924963], [16.828313, 4.332649, 13.922471], [14.885531, 11.617284, 19.423717], [13.144539, 9.882847, 21.078906], [12.496945, 12.311058, 17.768529], [12.496945, 12.311058, 23.182048], [13.144539, 9.882847, 15.665387], [14.885531, 11.617284, 24.924963], [14.885531, 11.617284, 13.922471], [13.792133, 7.454635, 19.423717], [12.051141, 5.720198, 21.078906], [11.403547, 8.14841, 17.768529], [11.403547, 8.14841, 23.182048], [12.051141, 5.720198, 15.665387], [13.792133, 7.454635, 24.924963], [13.792133, 7.454635, 13.922471], [12.698735, 3.291987, 19.423717], [10.957743, 1.557549, 21.078906], [10.310149, 3.985761, 17.768529], [10.310149, 3.985761, 23.182048], [10.957743, 1.557549, 15.665387], [12.698735, 3.291987, 24.924963], [12.698735, 3.291987, 13.922471], [10.755953, 10.576622, 19.423717], [9.01496, 8.842184, 21.078906], [8.367367, 11.270396, 17.768529], [8.367367, 11.270396, 23.182048], [9.01496, 8.842184, 15.665387], [10.755953, 10.576622, 24.924963], [10.755953, 10.576622, 13.922471], [9.662555, 6.413973, 19.423717], [7.921562, 4.679536, 21.078906], [7.273969, 7.107748, 17.768529], [7.273969, 7.107748, 23.182048], [7.921562, 4.679536, 15.665387], [9.662555, 6.413973, 24.924963], [9.662555, 6.413973, 13.922471], [8.569157, 2.251324, 19.423717], [6.828164, 0.516887, 21.078906], [6.180571, 2.945099, 17.768529], [6.180571, 2.945099, 23.182048], [6.828164, 0.516887, 15.665387], [8.569157, 2.251324, 24.924963], [8.569157, 2.251324, 13.922471], [6.626374, 9.53596, 19.423717], [4.885382, 7.801522, 21.078906], [19.662704, 10.229734, 17.768529], [19.662704, 10.229734, 23.182048], [4.885382, 7.801522, 15.665387], [6.626374, 9.53596, 24.924963], [6.626374, 9.53596, 13.922471], [5.532976, 5.373311, 19.423717], [3.791984, 3.638873, 21.078906], [18.569306, 6.067085, 17.768529], [18.569306, 6.067085, 23.182048], [3.791984, 3.638873, 15.665387], [5.532976, 5.373311, 24.924963], [5.532976, 5.373311, 13.922471], [4.439578, 1.210662, 19.423717], [10.108358, 13.004833, 21.078906], [2.050993, 1.904437, 17.768529], [2.050993, 1.904437, 23.182048], [10.108358, 13.004833, 15.665387], [4.439578, 1.210662, 24.924963], [4.439578, 1.210662, 13.922471], [0.31, 0.17, 19.423717], [21.403695, 11.964171, 21.078906], [13.34633, 0.863775, 17.768529], [13.34633, 0.863775, 23.182048], [21.403695, 11.964171, 15.665387], [0.31, 0.17, 24.924963], [0.31, 0.17, 13.922471]]}, "relaxed": {"symbols": ["Sn", "S", "Sn", "S", "Sn", "S", "Sn", "S", "Sn", "S", "Sn", "S", "Sn", "S", "Sn", "S", "Sn", "S", "Sn", "S", "Sn", "S", "Sn", "S", "Sn", "S", "Sn", "S", "Sn", "S", "Sn", "S", "Sn", "S", "Sn", "S", "Sn", "S", "Sn", "S", "Sn", "S", "Sn", "S", "Sn", "S", "Sn", "S", "Ge", "Te", "Te", "Bi", "Bi", "Te", "Te", "Ge", "Te", "Te", "Bi", "Bi", "Te", "Te", "Ge", "Te", "Te", "Bi", "Bi", "Te", "Te", "Ge", "Te", "Te", "Bi", "Bi", "Te", "Te", "Ge", "Te", "Te", "Bi", "Bi", "Te", "Te", "Ge", "Te", "Te", "Bi", "Bi", "Te", "Te", "Ge", "Te", "Te", "Bi", "Bi", "Te", "Te", "Ge", "Te", "Te", "Bi", "Bi", "Te", "Te", "Ge", "Te", "Te", "Bi", "Bi", "Te", "Te", "Ge", "Te", "Te", "Bi", "Bi", "Te", "Te", "Ge", "Te", "Te", "Bi", "Bi", "Te", "Te", "Ge", "Te", "Te", "Bi", "Bi", "Te", "Te", "Ge", "Te", "Te", "Bi", "Bi", "Te", "Te"], "cell": [[15.424915, 0.0, 0.0], [7.409772, 13.528608, 0.0], [0.0, 0.0, 31.373267]], "positions": [[5.80709, 8.020239, 10.01636], [8.323629, 7.225598, 9.676412], [8.730334, 7.432386, 7.13207], [9.232593, 10.022014, 7.454105], [9.577138, 10.258883, 10.014822], [12.126068, 9.477623, 9.70381], [12.519565, 9.7032, 7.160878], [13.032434, 12.286178, 7.530087], [13.401984, 12.534593, 10.075833], [15.939527, 11.739531, 9.654762], [16.302571, 11.97003, 7.107868], [9.41479, 1.016731, 7.515667], [0.153183, 0.100209, 9.861331], [10.114267, 12.856475, 9.667365], [10.529817, 13.071569, 7.124632], [3.630383, 2.136645, 7.43476], [3.960418, 2.4157, 9.982759], [6.499864, 1.590217, 9.720533], [6.904667, 1.815252, 7.177173], [7.430707, 4.390443, 7.560117], [7.844101, 4.633874, 10.102071], [10.353959, 3.817445, 9.712264], [10.696028, 4.066336, 7.151794], [11.229308, 6.643889, 7.538276], [11.672279, 6.885705, 10.071885], [14.172739, 6.085071, 9.631893], [14.533744, 6.348961, 7.091796], [15.034052, 8.921388, 7.524977], [15.474352, 9.165715, 10.052651], [17.967085, 8.381243, 9.542243], [18.358228, 8.596367, 7.009787], [18.831207, 11.176964, 7.416703], [19.248778, 11.366385, 9.959741], [6.333625, 10.604934, 9.56748], [6.729066, 10.806264, 7.01993], [22.641712, 13.409355, 7.303369], [9.86757, 1.214694, 10.048818], [12.365017, 0.435211, 9.598384], [12.703159, 0.676012, 7.037014], [13.222904, 3.270672, 7.37474], [13.654989, 3.485069, 9.905629], [16.166494, 2.701814, 9.585459], [16.555414, 2.951024, 7.04711], [17.04715, 5.53851, 7.424856], [17.444933, 5.813662, 9.954992], [4.524558, 4.994909, 9.612756], [4.950347, 5.203898, 7.083453], [5.429244, 7.783267, 7.463119], [19.009378, 12.650021, 18.818039], [17.265508, 10.889392, 20.484163], [16.631505, 13.34528, 17.182574], [16.609042, 13.298095, 22.594313], [17.305736, 10.965177, 15.039582], [18.987981, 12.588597, 24.33988], [19.028116, 12.762297, 13.303867], [17.912675, 8.489589, 18.817261], [16.170266, 6.739995, 20.473381], [15.549914, 9.188813, 17.149898], [15.511282, 9.138072, 22.599244], [16.197146, 6.796762, 15.004045], [17.894354, 8.423329, 24.340385], [17.946749, 8.560227, 13.255177], [16.81587, 4.347191, 18.819179], [15.074336, 2.580371, 20.475605], [14.429611, 5.054071, 17.156158], [14.413501, 4.975668, 22.595181], [15.091036, 2.648026, 15.089203], [16.798993, 4.263216, 24.337149], [16.822464, 4.351176, 13.279364], [14.896209, 11.605649, 18.823226], [13.131358, 9.856631, 20.48317], [12.516063, 12.311524, 17.172395], [12.474391, 12.25887, 22.596043], [13.174766, 9.918815, 15.047014], [14.856496, 11.545255, 24.340901], [14.925975, 11.672899, 13.298621], [13.783338, 7.459406, 18.815336], [12.037609, 5.703852, 20.477879], [11.400407, 8.16826, 17.161083], [11.377901, 8.102585, 22.598909], [12.040304, 5.774097, 15.035114], [13.760914, 7.383384, 24.341329], [13.784908, 7.507543, 13.265624], [12.678776, 3.308974, 18.822244], [10.942489, 1.537245, 20.48215], [10.290011, 4.012518, 17.179131], [10.286847, 3.934153, 22.590633], [10.944223, 1.618524, 15.07811], [12.667623, 3.224274, 24.335086], [12.684052, 3.348515, 13.319418], [10.754886, 10.557957, 18.83161], [9.00177, 8.824752, 20.484526], [8.365112, 11.274662, 17.157072], [8.345943, 11.220826, 22.594123], [9.025107, 8.893181, 15.031328], [10.725201, 10.507762, 24.346313], [10.799138, 10.654302, 13.31151], [9.648685, 6.413531, 18.818322], [7.901846, 4.661449, 20.475907], [7.265245, 7.13812, 17.161845], [7.250415, 7.057494, 22.597351], [7.905453, 4.733503, 15.041709], [9.631396, 6.343052, 24.3397], [9.651719, 6.462188, 13.275343], [8.566417, 2.251791, 18.821755], [6.813348, 0.4878, 20.482649], [6.170261, 2.951802, 17.163195], [6.15545, 2.890953, 22.589913], [6.840771, 0.550734, 15.069699], [8.539925, 2.179287, 24.334331], [8.562869, 2.335742, 13.304776], [6.613281, 9.515746, 18.819327], [4.872801, 7.77727, 20.476231], [19.672666, 10.238017, 17.160316], [19.644818, 10.176547, 22.59799], [4.903948, 7.845985, 15.016881], [6.598653, 9.46698, 24.344943], [6.651812, 9.616055, 13.27557], [5.523181, 5.371117, 18.819818], [3.777431, 3.619053, 20.473421], [18.563159, 6.078319, 17.131956], [18.544204, 6.012496, 22.594311], [3.796375, 3.67251, 15.036978], [5.504285, 5.300979, 24.337074], [5.541375, 5.435001, 13.264344], [4.448616, 1.207295, 18.832236], [10.09254, 12.982904, 20.481867], [2.049242, 1.924302, 17.16116], [2.025759, 1.849692, 22.589839], [10.133623, 13.045898, 15.108468], [4.410327, 1.1406, 24.337994], [4.475368, 1.234053, 13.312702], [0.298673, 0.166502, 18.837104], [21.393997, 11.94471, 20.486251], [13.329357, 0.869176, 17.171436], [13.326893, 0.809359, 22.587956], [21.417214, 12.022796, 15.06772], [0.280616, 0.104732, 24.341217], [0.354393, 0.245864, 13.339587]]}}, "notes_on_the_results": {"warnings": ["One barrier is too near zero for this method to settle the type of alignment."]}, "run_times": ["HSE06 bands of a free sheet in our DFT code, on 12×12 k-points (7 atoms): 44 s on 16 vCPUs (Intel Xeon).", "HSE06 bands of a free sheet with spin–orbit coupling in our DFT code, on 12×12 k-points (7 atoms): 2,138 s on 16 vCPUs (Intel Xeon).", "r²SCAN bands of a free sheet with spin–orbit coupling in our DFT code, on 24×24 k-points (7 atoms): 29 s on 16 vCPUs (Intel Xeon).", "relaxation in r²SCAN+rVV10, in our DFT code (139 atoms): 290 s on 32 vCPUs (Intel Xeon).", "single point in r²SCAN+rVV10, in our DFT code (139 atoms): 83 s on 32 vCPUs (Intel Xeon).", "single point in r²SCAN+rVV10, in our DFT code, 2 runs (48 to 91 atoms): 23 to 59 s each on 16 vCPUs (AMD EPYC)."]}